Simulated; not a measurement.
{"step": "RhCl(PF3)2* → Rh(PF3)2* + Cl*", "covered_by": "Cl*, 4 in the cell, or 2.5 a nm²", "face": "Rh(111)", "about": "Part of a network of reactions for the thermal atomic layer deposition of Rh on itself. The slab was cut from the crystal at rev-vdW-DF2's lattice (a = 3.811 Å), and is 6.6 Å thick, with its lowest 50% of atoms held. In rev-vdW-DF2's tests of this slab with Cl, CO and an adatom, a finer k-mesh than the energies' moved an energy of adsorption by up to 0.01 eV (0.6%), a wider cell (where the site was the same) by 0.04 eV (2.1%), and more held layers by 0.06 eV (3.0%), where the percentages are of those energies' mean size. The clean slab has no moment in rev-vdW-DF2, but r²SCAN+rVV10 has a magnetic state that is 3 meV an atom lower, which isn't used.", "method": "Plane-wave PAW DFT in our DFT code. rev-vdW-DF2 made the structures and vibrations, from starts that learned potentials proposed, and r²SCAN+rVV10, optB88-vdW and RPBE are single points on those structures. optB88-vdW is close kin to rev-vdW-DF2, so their agreement shows little. RPBE has no dispersion, so it binds large fragments too weakly, to the slab and to each other. A star marks what is adsorbed. Energies are electronic, with no zero-point energy unless they say so. PET-MAD ran with D3 dispersion. The slab is Rh100, with its lowest 50 atoms held, in a cell of 1.57 nm² by 25 Å, with a dipole correction. Its k-mesh is 2×2 shifted for structures and 3×3 for energies, which are extrapolated from a Gaussian smearing of 0.2 eV. Each energy had a search for lower electronic states. rev-vdW-DF2's also tested for a magnet, and the other methods have spin only where it found one. In a bond or a structure the slab's atoms are marked (s) and the layer's (l), and z is from the slab's highest atom under the layer alone. Atoms count as bonded within 1.22 times the sum of their covalent radii plus 0.1 Å, and hollows of different stacking aren't told apart. Wavenumbers are with the slab held still, so by the reduced mass the stretch of a bond to one of its atoms is too low, by up to about half where that atom is much the lighter. The layer is held still too, so the stretch of a heavy atom's bond to one of its light atoms can be several times too low. The layer's copies are spectators, and whatever the equation names is added to them. Every structure has that same count, which stay whole on the slab but are arranged anew, and its energy is taken against the layer alone, as its own search arranged it, which needn't be the lowest way. What is added can squeeze the spectators into the rest of a small cell, which can cost more than on a wide face at this coverage. Only a metal atom that is added, bare or in a complex, may bond to spectators, and not if one of its ligands is their like. Any other bond to one counts as another species, and so as another step. Whether such a layer would form, or last at a process's temperature, isn't tested here. Each reactant and product is at its lowest found, in a cell of its own with the whole layer. But RhCl(PF3)2* was sought by landing the free molecule, so a lower form may lie behind a barrier. A path may pass through such a form, and the values still count from the given one.", "the_layer_alone_in_rev-vdW-DF2": {"copies_by_their_bonds": {"Cl to 3 Rh": 4}}, "search": "The learned potential PET-MAD began 18 scans and 40 guesses with the bonds half made, tried tops in 64 further arrangements of the spectators, and refined the lowest. DFT tried 3 of its lowest paths, and a lower one may exist. Moves between sites, of the spectators too, are taken to be faster than the step.", "known_errors": ["Against 15 barriers of small molecules on Ru, Rh, Ir and NiAl, derived from measurements (three are those of functionals that match molecular beams, one of them RPBE), the mean absolute error was 0.41 eV (46% of the mean size) in rev-vdW-DF2, 0.50 (55%) in r²SCAN+rVV10, 0.35 (39%) in optB88-vdW and 0.16 (18%) in RPBE. On average rev-vdW-DF2 put the 7 from the gas 0.56 eV (77%) too low, the 5 splittings on the surface 0.29 eV (31%) too low and the 3 recombinations 0.28 eV (22%) too high. In rev-vdW-DF2, 29 differences between them of over 0.2 eV (0.87 on average) were 58% off, and 86% had the right sign. So rev-vdW-DF2 missed our pass mark (0.2 eV and 25%, with differences under 50% off and 85% right in sign). RPBE met it. Trends between faces are barely tested. No measured case had a halogen, a precursor or a large ligand, or was on Mo or a silicide.", "In all 26 whole reactions that were checked against tabulated enthalpies (of metal halides, carbonyls and RuO₄), all four methods put the way from the gaseous precursor to the film too far uphill, by a mean 1.6 to 1.9 eV a molecule (47% to 57% of the mean size). Their spread doesn't show this error, and how it's shared among the steps is unknown.", "That check is of clean faces. Among spectators only two values were checked, water's binding among O on Ru and CO's barrier to burning among O on Rh (with 0.44 of a layer, against the measured 0.5), and the mean absolute error was 0.18 eV (20% of the mean size) in rev-vdW-DF2, 0.33 (37%) in r²SCAN+rVV10, 0.18 (21%) in optB88-vdW and 0.27 (30%) in RPBE. These are too few for a pass.", "A lower arrangement may exist. A fragment that is no step's reactant has seldom had such a start.", "Of 161 random states and tops on covered faces, a search twice as long from another seed found one lower by over 0.1 eV for 29 (18%), by 1.12 eV at most, and only a higher one for 25. It found one for 1 of the 2 that had none.", "In 14 random cases with no spin in the narrower cells, VASP's r²SCAN+rVV10 gave the saddles' heights over their two ends within 0.008 eV of this program's on average (1.0% of their mean size), and 0.04 eV at worst."], "outcome": "The top is a saddle that was converged on DFT's forces, with a negative curvature along its mode. DFT relaxations from its two sides gave the structures before and after it. Those could stop at 0.05 eV/Å, so either may be a shelf and no true minimum.", "top_above_the_reactants_eV": {"covered": {"rev-vdW-DF2": 0.1, "r²SCAN+rVV10": 0.09, "optB88-vdW": 0.12, "RPBE": 0.05, "range": "0.07 eV, of values near zero (0.03 eV without RPBE)"}, "clean": {"rev-vdW-DF2": 0.07, "r²SCAN+rVV10": 0.2, "optB88-vdW": 0.06, "RPBE": -0.13}}, "top_above_the_free_molecule_eV": {"covered": {"rev-vdW-DF2": -3.21, "r²SCAN+rVV10": -3.61, "optB88-vdW": -3.31, "RPBE": -1.43, "range": "2.18 eV, 75% of their mean size (0.40 eV without RPBE)", "signs": "agree"}, "clean": {"rev-vdW-DF2": -3.25, "r²SCAN+rVV10": -3.66, "optB88-vdW": -3.34, "RPBE": -1.61}}, "rise_of_the_top_from_the_clean_face_eV": {"rev-vdW-DF2": 0.04, "r²SCAN+rVV10": 0.05, "optB88-vdW": 0.02, "RPBE": 0.18, "range": "0.16 eV, of values near zero (0.03 eV without RPBE)", "signs": "too near zero to tell"}, "entrance": "PET-MAD pressed the molecule through the layer onto the slab and lifted it off in several ways, and DFT relaxed only the highest point of the lowest one or two, with the height of its centre held and springs that keep its bonds from stretching far, which can raise it. A point whose layer then moved by over 0.8 Å is passed over, so the easiest way in may be lower. It lay 3.6 Å from the slab, and at -0.25 eV against the free molecule in rev-vdW-DF2. So no clear barrier over the gas was seen, but the potential may hide one further in.", "rates": {"about": "By transition-state theory, at kT/h over the highest in free energy of the top and the two sides, with no tunnelling, diffusion or count of equivalent paths. Where two fragments meet, a constant is per site, and is to be multiplied by both coverages. The adsorbate's atoms vibrate harmonically on a rigid slab, with imaginary modes and those under 50 cm⁻¹ raised to that, which understates the entropy of what is loosely bound. They leave out the layer's own vibrations and the entropy of its arrangements. The products apart have no energy here, so no rise to them is counted.", "°C": [200, 300, 400], "forward": {"rev-vdW-DF2_zero_point_change_to_the_top_eV": -0.01, "rev-vdW-DF2_prefactor_over_the_top_at_300_°C_per_s": "5.1e+12", "log10_rate_constant_per_s": {"rev-vdW-DF2": [11.8, 11.9, 12.1], "r²SCAN+rVV10": [11.9, 12.1, 12.2], "optB88-vdW": [11.6, 11.8, 12.0], "RPBE": [12.3, 12.4, 12.4], "range": [0.7, 0.6, 0.4], "range_without_RPBE": [0.3, 0.3, 0.2]}}, "from_the_gas": {"about": "Of an ideal gas that is trapped at every collision, and then either leaves or takes this step, on 15 sites a nm². It assumes a free way to where the path begins, which may be a ready hole in the layer, so the real chance may be orders of magnitude lower.", "collisions_per_site_and_s_at_10_Pa": [4600.0, 4100.0, 3800.0], "log10_chance_per_collision_if_the_way_in_is_free": {"rev-vdW-DF2": [0.0, 0.0, 0.0], "r²SCAN+rVV10": [0.0, 0.0, 0.0], "optB88-vdW": [0.0, 0.0, 0.0], "RPBE": [0.0, 0.0, 0.0], "range": [0.0, 0.0, 0.0], "range_without_RPBE": [0.0, 0.0, 0.0]}}}, "in_rev-vdW-DF2": {"apart": {"RhCl(PF3)2*": "Rh to 3 Rh; Cl to 1 Rh"}, "along_the_path": {"before": {"eV_against_the_top_on_the_structures_mesh": -0.08, "parting_Rh1–Cl2_Å": 2.53, "bonded": "Rh to 3 Rh; Cl to 1 Rh"}, "top": {"eV_against_the_top_on_the_structures_mesh": 0.0, "parting_Rh1–Cl2_Å": 2.96, "bonded": "Rh to 3 Rh; Cl to 2 Rh"}, "after": {"eV_against_the_top_on_the_structures_mesh": -0.15, "parting_Rh1–Cl2_Å": 4.05, "bonded": "Rh to 3 Rh; Cl to 3 Rh"}}, "at_the_top": {"bonds_to_the_slab_Å": {"Rh1–Rh(s)": [2.57, 2.63, 2.69], "Cl2–Rh(s)": [2.4, 2.5]}, "own_bonds_Å": {"Rh1–P4": 2.17, "F3–P4": 1.58, "P4–F5": 1.58, "P4–F6": 1.59, "Rh1–P8": 2.18, "F7–P8": 1.58, "P8–F9": 1.58, "P8–F10": 1.58}, "bader_charge_e": -0.38, "bader_charges_e": {"Rh1": -0.05, "Cl2": -0.39, "F3": -0.8, "P4": 2.42, "F5": -0.79, "F6": -0.81, "F7": -0.79, "P8": 2.43, "F9": -0.81, "F10": -0.8}, "work_function_eV": {"the_layer_alone": 5.29, "with_it": 5.48}, "wavenumbers_cm-1": "15i 22 28 30 33 39 65 66 73 101 125 172 176 189 210 220 261 282 337 342 350 360 481 495 781 796 800 813 822 840", "to_the_nearest_spectators_Å": ["F6–Cl(l) 3.49", "F3–Cl(l) 3.54", "F9–Cl(l) 3.60"], "structure_Å": "Rh1 0.00 0.00 2.07; Cl2 -1.82 2.33 2.06; F3 -2.13 -2.14 3.35; P4 -0.62 -1.69 3.29; F5 -0.35 -1.67 4.85; F6 0.02 -3.11 3.01; F7 1.26 1.01 4.90; P8 1.58 0.71 3.39; F9 2.41 2.03 3.10; F10 2.81 -0.26 3.62; Rh(s) -1.28 -0.98 -0.01; Rh(s) 1.43 -0.96 0.01; Rh(s) 0.12 1.39 -0.09; Rh(s) -2.62 1.35 0.01; Rh(s) -1.28 3.67 0.02; Cl(l) 0.07 -6.40 1.84; Cl(l) -5.32 -1.73 1.85; Cl(l) 1.43 5.26 1.84"}}, "notes": ["Where a top lies below the reactants or the products, the barrier is only the rise to the higher of those."], "doubts": ["Some of these results are doubtful; see the notes after them."], "notes_on_the_results": {"doubts": ["On PET-MAD 7 of 56 starts of RhCl(PF3)2* broke up, so it may split where it reaches the slab, as most of those starts put it in a ready hole in the layer. Its state is only the lowest that stayed whole.", "On PET-MAD 12 of 64 starts of RhCl(PF3)2* on the clean face broke up, so it may split as it lands. Its state is only the lowest that stayed whole."]}, "run_times": ["a search for a fragment's layers with the learned potential PET-MAD (125 atoms): 3,957 s on 16 vCPUs (AMD EPYC).", "anneals by molecular dynamics, and relaxations with a learned potential, and not DFT (104 atoms): 43 s on one shared H100.", "relaxations with a learned potential, and not DFT (104 atoms): 1 s on one shared H100.", "rev-vdW-DF2 relaxation of a slab in our DFT code, 4 runs (104 atoms): 84 to 254 s each on 16 vCPUs (AMD EPYC, Intel Xeon).", "rev-vdW-DF2 single point on a slab in our DFT code, with a search for lower electronic states, 4 runs (104 to 114 atoms): 76 to 4,178 s each on 16 vCPUs (AMD EPYC, Intel Xeon).", "a search for a fragment's poses with the learned potential PET-MAD (110 atoms): 782 s on 16 vCPUs (AMD EPYC).", "a search for a step's saddles with the learned potential PET-MAD, 2 runs (110 to 114 atoms): 1,114 to 1,526 s each on 16 vCPUs (AMD EPYC).", "a search for a fragment's poses among spectators with the learned potential PET-MAD (114 atoms): 1,209 s on 16 vCPUs (Intel Xeon).", "rev-vdW-DF2 search for a saddle and its ends in our DFT code, with the learned potential PET-MAD choosing the steps (114 atoms): 3,212 s on 16 vCPUs (Intel Xeon).", "r²SCAN+rVV10 single point on a slab in our DFT code, with a search for lower electronic states, 2 runs (104 to 114 atoms): 319 to 456 s each on 16 vCPUs (AMD EPYC, Intel Xeon).", "optB88-vdW single point on a slab in our DFT code, with a search for lower electronic states, 2 runs (104 to 114 atoms): 111 to 491 s each on 16 vCPUs (AMD EPYC, Intel Xeon).", "RPBE single point on a slab in our DFT code, with a search for lower electronic states, 2 runs (104 to 114 atoms): 86 to 177 s each on 16 vCPUs (AMD EPYC, Intel Xeon).", "rev-vdW-DF2 force constants of an adsorbate by finite differences in our DFT code, 2 runs (114 atoms): 1,175 to 3,663 s each on 16 vCPUs (AMD EPYC, Intel Xeon)."]}